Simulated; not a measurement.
{"what": "The least recoil energy that knocks H off a surface, as in sputtering and in the ion step of plasma atomic layer etching", "surface": "AlN(10-10), with one F on each top Al and one H on each top N", "kick": "It's given to the H atom, along the outward normal.", "series": "Other records change the material, its ending, the modifier, its coverage, the kicked atoms or the angle.", "method": "Born–Oppenheimer molecular dynamics in plane-wave PAW DFT, with r²SCAN in VASP, a cutoff of 400 eV and no dipole correction. It has Γ alone, Gaussian smearing of 0.08 eV, whose free energy it follows, and the PAW files Al, F, H and N.", "search": "The kicked atoms are given one common velocity, and the rest start still, at 0 K. Velocity Verlet moves them on VASP's forces, with no thermostat and a time step that keeps each move under about 0.1 Å. As bonds stretch, the electrons are solved again from spin-polarised starts, and a lower state is taken. A trial near the threshold then goes back to about where that state became the lower. The energy that it still gains is added to the outward motion of the kicked atoms and their ligands. A trial ends once the leading atom has turned back, or has come clear, with whatever it carries, by 2.5 Å more than the covalent radii's sum and at least 4 Å, or by 0.8 Å less once it's over the whole slab and pulled by under 0.2 eV/Å. One that does neither in 1.6 ps or 700 steps, or that nears the slab's next image, counts as not leaving. One that is clear counts as leaving if it has energy to spare. That is its kinetic energy along the normal, less the binding that remains and the numerical drift of the total energy, of which a hot molecule, or one with atoms that weren't kicked, is charged only its rise's share. The binding comes from the slab and the fragment calculated apart, each neutral and as it stands. Kicks are tried until one that takes it off and one that doesn't lie within 6%. That assumes that a stronger kick never does less, which can fail where the atom runs into others or can take them with it. Where that seemed likely, a weaker kick was tried too.", "limits": "This is one site and one direction, and counts only the first flight. What leaves is taken to be neutral, and the electrons stay in their lowest state that was found. Their total spin is free to change, which a real flight may be too quick for, and would then cost more. There are no vibrations, which would spread the threshold, and no spin–orbit coupling, which would lower it for a heavy open-shell atom. It isn't the ion energy at which sputtering begins, since an ion passes on only part of its energy, and that has to be turned outwards.", "check_against_measurements": "Three thresholds in r²SCAN were checked against electron-beam damage. A threshold's largest part is the energy to free an atom, which was checked by 24 elements' cohesive energies, without zero-point or spin–orbit terms. In r²SCAN those are a mean of 0.36 eV (6%) off, and the differences between elements 0.51 eV (25%), of which 94% have the right sign. The three thresholds meet the marks that were set beforehand, and those differences miss theirs, of 20%. Neither check has a surface of this sort, so it's unchecked.", "slab": "Al₄₈F₁₂H₁₂N₄₈, over 93 Å². The slab was cut from the bulk crystal, with 4 bilayers and the same ending on its back. That and the lowest 2 bilayers are held. The best arrangements from annealing with the learned potential PET-MAD-S were at most 0.01 eV lower in DFT. Its lattice is r²SCAN+rVV10's, from our DFT code. Its free atoms were relaxed in r²SCAN in VASP, to a largest force of 0.04 eV/Å.", "threshold_in_r²SCAN": {"eV": 5.36, "between_eV": [5.22, 5.507], "found": "as the middle of those two kicks, to within 2.7%", "the_H_leaves_just_above_it_as": "H", "ratio_to_the_frozen_removal_energy": 1.04}, "the_kicked_atoms": {"about": "In r²SCAN, before the kick. Bonds are judged by distance, up to 1.25 times the covalent radii's sum, but none is counted between a compound's cations, and only one for an H on a non-metal. Bader's charges scatter by about 0.1 e between like atoms.", "kicked_mass_Da": 1.0, "depth_of_the_H_under_the_highest_atom_Å": 0.64, "bonds_to_the_rest_Å": {"H–N": [1.03]}, "Bader_charges_e": {"the_kicked_H": 0.49, "mean_of_the_atoms_that_hold_it": {"N": -2.07}}, "the_slab's_gap_on_these_k_points_eV": 5.3}, "frozen_removal_energy": {"about": "The energy to take the kicked atoms far away with every atom frozen, theirs and the slab's, as single points on the r²SCAN structure. The slab and the free atoms are each neutral, and each the lowest that a few starting spins led to. The other methods start from r²SCAN's electronic states, and only rVV10 has long-range dispersion. Nothing relaxes, so it's more than a desorption energy.", "eV": {"r²SCAN": 5.18, "r²SCAN+rVV10": 5.21, "PBEsol": 5.41, "RPBE": 4.98, "HSE06": 5.25}, "the_methods": "agree that it costs energy", "spread_eV": 0.43, "spread_%_of_r²SCAN's": 8.2, "moments_in_r²SCAN_μB": {"free H": 1, "the slab that is left": 1.0}}, "trials_in_r²SCAN": [{"kick_eV": 5.22, "outcome": "the H turned back", "after_fs": 36, "steps_calculated": 38, "highest_rise_Å": 2.03, "gained_by_changes_of_spin_state_eV": 0.03, "drift_of_the_total_energy_%_of_the_kick": 0.4}, {"kick_eV": 5.507, "outcome": "H leaves", "after_fs": 27, "steps_calculated": 36, "highest_rise_Å": 2.9, "kinetic_energy_along_the_normal_eV": 0.18, "binding_that_remains_eV": 0.03, "spare_eV": 0.14, "gained_by_changes_of_spin_state_eV": 0.03, "drift_of_the_total_energy_%_of_the_kick": 0.3}, {"kick_eV": 7.553, "outcome": "H leaves", "after_fs": 11, "steps_calculated": 33, "highest_rise_Å": 2.85, "kinetic_energy_along_the_normal_eV": 2.32, "binding_that_remains_eV": 0.03, "spare_eV": 2.27, "gained_by_changes_of_spin_state_eV": 0.04, "drift_of_the_total_energy_%_of_the_kick": 0.3}], "the_slowest_flight_that_left": {"about": "In r²SCAN, after the kick of 5.507 eV. The rise, the kinetic energy and the pull are along the normal, for the centre of mass of the kicked atoms with any ligands that hung on them, less any that have broken away. Their moment is that within the PAW spheres, which hold only part of it.", "columns": ["fs", "rise_Å", "kinetic_energy_eV", "the_cell's_potential_energy_eV", "pull_back_eV_per_Å", "moment_μB"], "rows": [[1.79, 0.53, 3.45, 2.07, 4.9, 0.0], [4.32, 1.05, 1.36, 4.09, 2.54, 0.23], [8.34, 1.56, 0.57, 4.88, 0.85, 0.32], [14.13, 2.07, 0.3, 5.16, 0.29, 0.36], [21.44, 2.57, 0.21, 5.19, 0.11, 0.37]], "hardest_pull_eV_per_Å": 5.01, "at_a_rise_of_Å": 0.44, "as_H_comes_clear": {"angle_from_the_normal_deg": 21, "kinetic_energy_of_its_sideways_motion_eV": 0.03, "kinetic_energy_of_the_slab_eV": 0.17, "largest_move_of_an_atom_of_the_slab_Å": 0.06}}, "least_energy_of_a_particle_that_could_give_the_kick": {"about": "By the kinematics of one elastic head-on collision, from the r²SCAN threshold. They hold only for one direct hit from behind the atom, as by an electron that has crossed a thin foil, and aren't thresholds for a plasma's ions.", "an_ion_eV": {"He": 8.34, "Ne": 29.6, "Ar": 55.9, "Kr": 114.0, "Xe": 177.0}, "an_electron_keV": 2.46}, "tests_of_the_method": {"The frozen removal energy in r²SCAN on a shifted 2×2 mesh": {"eV": 5.18, "difference_eV": 0.0, "difference_%": 0.0}}, "structure": {"about": "In Å, with atoms counted from 0.", "cell": [[10.556, 0.0, 0.0], [-4.685, 8.773, 0.0], [0.0, 0.0, 26.1]], "symbols": ["Al", "Al", "Al", "Al", "Al", "Al", "N", "N", "N", "N", "N", "N", "Al", "Al", "Al", "Al", "Al", "Al", "N", "N", "N", "N", "N", "N", "Al", "Al", "Al", "Al", "Al", "Al", "N", "N", "N", "N", "N", "N", "Al", "Al", "Al", "Al", "Al", "Al", "N", "N", "N", "N", "N", "N", "Al", "Al", "Al", "Al", "Al", "Al", "N", "N", "N", "N", "N", "N", "Al", "Al", "Al", "Al", "Al", "Al", "N", "N", "N", "N", "N", "N", "Al", "Al", "Al", "Al", "Al", "Al", "N", "N", "N", "N", "N", "N", "Al", "Al", "Al", "Al", "Al", "Al", "N", "N", "N", "N", "N", "N", "F", "F", "F", "F", "F", "F", "H", "H", "H", "H", "H", "H", "F", "F", "F", "F", "F", "F", "H", "H", "H", "H", "H", "H"], "positions": [[4.118, 2.172, 3.552], [1.775, 6.559, 3.552], [6.856, 3.635, 3.552], [4.513, 8.021, 3.552], [-0.962, 5.097, 3.552], [1.38, 0.71, 3.552], [3.226, 3.841, 3.597], [0.884, 8.228, 3.597], [5.964, 5.304, 3.597], [8.307, 0.917, 3.597], [-1.854, 6.766, 3.597], [0.489, 2.379, 3.597], [4.294, 5.137, 4.45], [6.636, 0.751, 4.45], [-3.524, 6.599, 4.45], [-1.182, 2.213, 4.45], [-0.787, 8.061, 4.45], [1.556, 3.675, 4.45], [3.41, 6.792, 4.467], [5.753, 2.406, 4.467], [-4.408, 8.254, 4.467], [-2.066, 3.868, 4.467], [3.015, 0.944, 4.467], [0.672, 5.33, 4.467], [5.476, 2.924, 6.25], [3.133, 7.311, 6.25], [-2.342, 4.386, 6.25], [0.0, 0.0, 6.25], [0.395, 5.848, 6.25], [2.738, 1.462, 6.25], [4.581, 4.6, 6.236], [6.924, 0.213, 6.236], [-3.237, 6.062, 6.236], [-0.894, 1.675, 6.236], [-0.5, 7.524, 6.236], [1.843, 3.137, 6.236], [5.673, 5.849, 7.14], [8.015, 1.463, 7.14], [-2.146, 7.312, 7.14], [0.197, 2.925, 7.14], [5.278, 0.001, 7.14], [2.935, 4.387, 7.14], [4.778, 7.524, 7.15], [7.121, 3.137, 7.151], [1.646, 0.213, 7.15], [-0.697, 4.6, 7.15], [4.383, 1.675, 7.15], [2.041, 6.062, 7.15], [6.844, 3.656, 8.94], [4.501, 8.042, 8.94], [-0.974, 5.118, 8.94], [1.369, 0.732, 8.94], [1.764, 6.58, 8.94], [4.107, 2.194, 8.94], [5.95, 5.33, 8.929], [8.293, 0.944, 8.929], [-1.868, 6.792, 8.929], [0.475, 2.406, 8.929], [0.87, 8.254, 8.929], [3.213, 3.868, 8.929], [-3.514, 6.579, 9.829], [-1.171, 2.193, 9.829], [-0.776, 8.041, 9.829], [1.567, 3.655, 9.829], [6.647, 0.731, 9.829], [4.305, 5.118, 9.829], [-4.408, 8.254, 9.843], [-2.065, 3.868, 9.844], [3.015, 0.944, 9.843], [0.672, 5.33, 9.844], [5.753, 2.406, 9.843], [3.41, 6.792, 9.844], [-2.352, 4.405, 11.63], [-0.011, 0.018, 11.629], [0.386, 5.867, 11.629], [2.728, 1.481, 11.629], [3.123, 7.329, 11.63], [5.466, 2.943, 11.628], [-3.236, 6.06, 11.612], [-0.894, 1.674, 11.612], [-0.498, 7.522, 11.612], [1.844, 3.136, 11.612], [6.924, 0.212, 11.612], [4.582, 4.598, 11.612], [-2.134, 7.29, 12.523], [0.209, 2.903, 12.524], [0.604, 8.753, 12.524], [2.947, 4.366, 12.525], [8.027, 1.442, 12.524], [5.684, 5.828, 12.524], [1.661, 0.184, 12.479], [-0.681, 4.571, 12.481], [4.399, 1.647, 12.48], [2.056, 6.033, 12.482], [7.136, 3.109, 12.481], [4.794, 7.495, 12.481], [-1.851, 6.76, 14.078], [0.493, 2.373, 14.078], [0.886, 8.224, 14.079], [3.23, 3.835, 14.079], [8.311, 0.912, 14.079], [5.967, 5.299, 14.079], [1.489, 0.505, 13.443], [-0.85, 4.892, 13.445], [4.229, 1.97, 13.443], [1.884, 6.354, 13.445], [6.963, 3.43, 13.444], [4.622, 7.816, 13.444], [4.399, 1.645, 2.0], [2.057, 6.031, 2.0], [7.137, 3.107, 2.0], [4.794, 7.494, 2.0], [-0.681, 4.57, 2.0], [1.662, 0.183, 2.0], [3.056, 4.161, 2.636], [0.713, 8.548, 2.637], [5.794, 5.623, 2.637], [8.136, 1.237, 2.637], [-2.025, 7.085, 2.637], [0.318, 2.699, 2.636]], "held_atoms": [0, 1, 2, 3, 4, 5, 6, 7, 8, 9, 10, 11, 12, 13, 14, 15, 16, 17, 18, 19, 20, 21, 22, 23, 24, 25, 26, 27, 28, 29, 30, 31, 32, 33, 34, 35, 36, 37, 38, 39, 40, 41, 42, 43, 44, 45, 46, 47, 108, 109, 110, 111, 112, 113, 114, 115, 116, 117, 118, 119], "kicked_atoms": [102], "direction_of_the_kick": [0, 0, 1], "moves_of_over_0.2_Å_by_the_end_of_the_trial_at_5.507_eV": {"H 102": [0.28, -0.52, 2.9]}}, "run_times": ["r²SCAN relaxation in VASP (120 atoms): 447 s on 32 vCPUs (AMD EPYC).", "single point in VASP (r²SCAN), 6 runs (119 to 120 atoms): 47 to 223 s each on 32 vCPUs (AMD EPYC, Intel Xeon).", "single points of a free atom or molecule in VASP, in several spin states (r²SCAN) (1 atoms): 19 s on 16 vCPUs (Intel Xeon).", "a leg of a r²SCAN trajectory in VASP, 3 runs (120 atoms): 1,498 to 3,958 s each on 32 vCPUs (AMD EPYC, Intel Xeon).", "single points in VASP (r²SCAN, r²SCAN+rVV10, PBEsol, RPBE), 2 runs (119 to 120 atoms): 142 to 225 s each on 32 vCPUs (AMD EPYC, Intel Xeon).", "single points of a free atom or molecule in VASP, in several spin states (r²SCAN, r²SCAN+rVV10, PBEsol, RPBE) (1 atoms): 44 s on 16 vCPUs (Intel Xeon).", "r²SCAN single point in VASP, with Bader's charges by critic2 (120 atoms): 188 s on 32 vCPUs (Intel Xeon).", "single points in VASP (r²SCAN, HSE06), 2 runs (119 to 120 atoms): 394 to 711 s each on 32 vCPUs (AMD EPYC, Intel Xeon).", "single points of a free atom or molecule in VASP, in several spin states (r²SCAN, HSE06) (1 atoms): 64 s on 16 vCPUs (AMD EPYC)."]}